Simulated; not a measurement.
{"formula": "BaSr5Zn6", "space_group": "Cmmm", "property": "plasma frequency and Fermi velocity", "method": {"name": "r²SCAN", "program": "The DFT code and BoltzTraP2 26.3.1", "known_error": "In our tests on 28 metals, its plasma frequencies missed the measured ones by 13% in the median and were mostly too high, most of all in the magnets Fe and FeSn, at 1.7 and 2.6 times the measured."}, "notes": ["BoltzTraP2 interpolated the bands from 4836 irreducible k-points. The sums over the Fermi surface are at 300 K, without spin–orbit coupling. The plasma frequency is Drude's, unscreened. All electrons are taken to have one mean free path λ, which isn't calculated. Correlations that make electrons heavier are left out."], "values": {"plasma_frequency_eV": 4.0, "rms_fermi_velocity_1e5_m_per_s": 5.37, "resistivity_times_mean_free_path_1e-16_ohm_m2": 18.0, "lowest_plasma_frequency_eV": 3.86, "highest_plasma_frequency_eV": 4.08, "resistivity_times_mean_free_path_along_best_axis_1e-16_ohm_m2": 17.5, "resistivity_times_mean_free_path_along_worst_axis_1e-16_ohm_m2": 18.4}, "structure": {"cell": {"a": 5.556, "b": 16.651, "c": 7.806}, "sites": [["Ba", "2a", 0, 0, 0], ["Sr", "2d", 0, 0, 0.5], ["Sr", "4i", 0, 0.3327, 0], ["Sr", "4j", 0, 0.3341, 0.5], ["Zn", "4l", 0, 0.5, 0.2586], ["Zn", "8n", 0, 0.1694, 0.2548]], "relaxed_in": "r²SCAN", "starting_structure": "a calculated one from the Alexandria database"}, "ground_state": {"method": "r²SCAN", "program": "dft", "energy_above_hull_meV_per_atom": 42, "magnetic_order": "none"}, "notes_on_the_results": {"notes": ["The plasma frequency is 4.08 eV along c, 4.04 along b and 3.86 along a, with a root mean square of 4.00. On their own k-mesh, these sums have 0.64 states per eV and atom at the Fermi level.", "The resistivity times λ is 17.5 × 10⁻¹⁶ Ω m² along b, 18.3 along a and 18.4 along c, with a harmonic mean of 18.0."]}, "run_times": {"this_property": ["r²SCAN single point with band energies, 13 runs (12 atoms, 144 k-points): from 11 s (bands at 45 k-points) to 89 s (bands at 1,612 k-points) on 16 vCPUs (AMD EPYC), summing to 8.6 min.", "BoltzTraP2, band interpolation and Boltzmann transport, 5 runs (12 atoms, 10 bands): from 3 s (45 irreducible k-points) to 20 s (1,785 irreducible k-points) on 4 vCPUs (AMD EPYC), summing to 39 s.", "BoltzTraP2, band interpolation and Boltzmann transport (12 atoms, 10 bands, 4,836 irreducible k-points): 2.1 min on 32 vCPUs (AMD EPYC).", "Together these used 3.5 vCPU-hours."]}}